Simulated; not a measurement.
{"property": "binding of a point defect to a dislocation", "host": "GaN", "host_structure": "wurtzite", "dislocation": "threading edge (a-type) dislocation", "burgers_vector": "1/3⟨11-20⟩, 3.18 Å long", "line": "[0001]", "glide_plane": "{1-100}", "form": "5/7 ring (rings as seen along the line)", "defect": "Zn in place of Ga", "series": ["Substitutes for Ga, and its vacancy, at the threading edge (a-type) dislocation (5/7 ring) in GaN, by defect", "Zn in place of Ga at the dislocations of GaN, by dislocation"], "definition": "The defect's energy in the perfect crystal less that at its best place found at the core, each over the same cell without it, so that a positive value means attraction. The defect is defined by the atoms added and removed, and may take any shape. The main value has the Fermi level 51% of the way up each method's own gap, which is about as near to the middle as the clean cores stay neutral in HSE06, and on each side the charge that HSE06 makes stable there, among those found. The cores' own bands keep their filling.", "cell": "A periodic cell of 680 atoms, 10.4 Å long along the line, has two straight dislocations of opposite sign. Each lies 17 Å from the nearest other, and the cell was strained to cancel its mean stress, except along the line. One dislocation takes the defect.", "method": "Plane-wave PAW DFT in our DFT code, at 0 K, with no vibrations or spin–orbit coupling. Every run has a cutoff of 330 eV (the middle of its fade, and below the program's default for many elements) and Gaussian smearing of 0.01 eV. r²SCAN relaxed the structures, at its own lattice. The values in HSE06 and a dielectric-dependent r²SCAN hybrid (18.4% exact exchange, which is 1/ε∞ in r²SCAN) are single points on those. Each supercell's energy follows our DFT code's search for lower electronic states, magnetic ones included. The reference is a perfect supercell of 672 atoms with the same length along the line. Forces are under 0.02 eV/Å, at the k-point (¼, ¼, ¼). Charged cells have Kumagai and Oba's correction, with r²SCAN's static permittivity (a mean of 9.9), and the two cells are aligned by the potential at the atoms farthest from the cores. A charge counts only where our own test finds its carriers bound to the defect, and not spread through the cell or along a core. A carrier that only a hybrid's own relaxation would trap is missed.", "search": "At the core the learned potential PET-MAD made 62 relaxations, from unlike sites and from random leaps. At each charge of the main search another learned potential relaxed 40 starts. DFT relaxed 22 structures: the lowest of those and some sites picked for their strain or bonding, and at other charges its own lowest and some with a bond opened. The perfect crystal was searched likewise, with 8 in DFT.", "known_errors": "This kind of calculation missed its small check against measurements. In Si, r²SCAN binds neutral O 44% and neutral B 90% more strongly than measured, and neutral Au 53% more weakly, though measurements average over sites. A weaker check of sites, mostly against images of nitride alloys, passed with 9 of 10: in eight cases in GaN, AlN and diamond (four from one experiment) r²SCAN puts the solute on the observed side of the core, as its size alone would, and in GaN it picks the dislocation that gathers more Al, but not the one that gathers more Mg. Binding energies in other hosts, and the charge levels, are unchecked. In 15 repeats, a cell with 1.8 times the atoms changed r²SCAN's binding by 0.025 eV (3%) on average, and by up to 0.08 eV (20%) for a charged dopant in GaAs. In 5, a longer line changed it by 0.016 eV (1%) on average. In 29 random cases, two searches from different seeds, one twice as wide and neither with exchanges of atoms, gave main values within 0.05 eV in 25. For a vacancy and an interstitial in SiC they differed by 0.6 and 0.7 eV (19 and 66%). In 6 cases the energy at some charge differed by over 0.1 eV, so the other charges and the levels are less sure. On 67 bindings in 14 semiconductors, r²SCAN in VASP differed by 0.024 eV (2%) on average, and at most by 0.18 eV (43%), for Cu in InP. That leaves out five in which VASP ended in another spin state, and those in which it gave no value. In 58 tests of r²SCAN, PBEsol and RPBE on small cells, these settings gave forces within 0.5% of those at 600 eV with the default cores.", "charge": {"at_the_core": 1, "in_the_perfect_crystal": -1}, "binding_energy_eV": {"r²SCAN": 1.07, "HSE06": 1.35, "dielectric-dependent r²SCAN hybrid": 1.22}, "agreement": "All find attraction. They span 0.28 eV, or 23% of their mean size.", "second_code": {"about": "r²SCAN single points on the same structures and k-points, in VASP at 520 eV with its own PAW files and from the same starting moments, with the charge −1 on both sides.", "binding_eV": {"VASP": 0.51, "our DFT code": 0.52}}, "by_charge": {"+3": {"r²SCAN at the core": "changes the other dislocation's bonds, probably by passing carriers to it", "r²SCAN in the perfect crystal": "leaves holes in a band"}, "+1": {"r²SCAN at the core": "3 N at 1.88–1.98 Å, 0.0 μB", "r²SCAN in the perfect crystal": "4 N at 2.00–2.02 Å, 2.0 μB", "binding_eV": {"r²SCAN": 3.33, "HSE06": 4.38}}, "0": {"r²SCAN at the core": "3 N + 1 Ga at 1.91–2.36 Å, 1.0 μB", "r²SCAN in the perfect crystal": "4 N at 2.00–2.03 Å, 1.0 μB", "binding_eV": {"r²SCAN": 1.78, "HSE06": 2.21}}, "−1": {"r²SCAN at the core": "4 N at 2.06–2.17 Å, 0.0 μB", "r²SCAN in the perfect crystal": "4 N at 2.02 Å, 0.0 μB", "binding_eV": {"r²SCAN": 0.52, "HSE06": 0.56}}}, "charge_levels": {"about": "Transitions between the charges that count, in eV above the perfect crystal's valence edge, so with no shallow, hydrogen-like ones. HSE06 has only the charges that r²SCAN makes stable, or nearly so, in or near its gap, at the core or in the crystal. The core's are given only within the window in which the clean core stays neutral, as judged by the clean array's bands and by opening a bond to trap two carriers, with like trials of one.", "r²SCAN": {"crystal's_gap": 2.37, "in_the_perfect_crystal": {"0/−1": 0.17}, "window": [1.14, 1.99], "at_the_core": {"+1/−1": 1.48}, "binding_eV_with_the_Fermi_level_at_the_window's_ends": [1.21, 0.52]}, "HSE06": {"crystal's_gap": 3.21, "in_the_perfect_crystal": {"0/−1": 0.27}, "window": [1.6, 2.8], "at_the_core": {"+1/−1": 2.03}, "binding_eV_with_the_Fermi_level_at_the_window's_ends": [1.42, 0.56]}}, "by_place": {"about": "r²SCAN's binding at each unlike place that it relaxed, with the charge −1 there and in the perfect crystal.", "columns": ["x from the core's middle (Å)", "y", "the clean site's volume (% over the crystal's)", "nearest atoms", "binding (eV)"], "rows": [[0.1, 3.7, 14.3, "4 N at 2.06–2.17 Å", 0.52], [-1.8, 3.0, 10.7, "4 N at 2.04–2.22 Å", 0.47], [-2.1, 1.2, 4.9, "4 N at 2.02–2.12 Å", 0.34], [-13.5, 0.7, 0.1, "4 N at 2.01–2.02 Å", -0.03, "between the dislocations"], [1.4, -0.2, 13.2, "3 N at 1.85–1.93 Å", -0.07], [-1.2, 0.0, 12.8, "3 N + 1 Ga at 1.93–2.21 Å", -0.31], [1.3, 0.0, 13.2, "3 N + 1 Ga at 1.93–2.21 Å", -0.32], [0.1, -4.7, -6.9, "4 N at 1.95–1.98 Å", -0.37]]}, "structures_in_r²SCAN": {"about": "Of the main states. Atoms are given in Å from the guest, with z along the line, and at the core y normal to {1-100}. The crystal's nearest neighbours are 1.95 Å apart. A Löwdin charge depends on its basis, and suits only a comparison of the two places.", "clean_core": {"period_ang": 5.18, "in_5.18_ang_of_line": {"rings_of_3_4_5_or_7_atoms": {"4": 1, "5": 2, "7": 2}, "atoms_without_their_four_usual_neighbours": {"Ga bonded to 1 Ga and 3 N": 2, "N bonded to 3 Ga and 1 N": 2}}, "shortest_and_longest_bonds_ang": {"Ga–N": [1.87, 2.1], "Ga–Ga": [2.23, 2.23], "N–N": [1.57, 1.57]}, "least_and_greatest_bond_angle_deg": [81, 135]}, "at_the_core": {"ang_from_the_core's_middle": 1.4, "side": "level with its middle", "clean_site's_Voronoi_volume_percent_over_the_crystal's": 13.2, "clean_site's_neighbours": {"Ga": 1, "N": 3}, "electron's_potential_energy_at_the_clean_site_over_the_far_atoms'_eV": 0.51, "nearest_atoms": "3 N at 1.88–1.98 Å", "ang_off_its_site": 0.36, "host_atoms_that_moved_over_0.3_bonds": 0, "Lowdin_charge_e": 1.46, "moment_added_to_the_cell_muB": 0.0, "charge_correction_eV": 0.05, "atoms": ["Zn 0.00 0.00 0.00", "N 0.98 1.42 -0.75", "N 0.04 -1.72 -0.79", "N -0.60 0.09 1.88", "Ga -2.65 -0.03 0.01", "Ga 2.66 0.55 -0.11", "N -2.17 0.08 1.87", "Ga 0.81 1.38 2.52", "Ga 1.61 -2.51 -0.10", "Ga 0.02 -1.69 2.52", "Ga -1.35 -2.78 -0.08", "Ga 0.80 1.36 -2.67", "N 2.51 0.53 1.86", "Ga 0.02 -1.68 -2.69", "Ga 0.50 3.17 -0.08", "N 2.94 -1.28 -0.74", "N -2.78 -1.70 -0.76", "N -0.58 0.08 -3.31", "N 1.58 -2.49 1.83"]}, "in_the_perfect_crystal": {"nearest_atoms": "4 N at 2.02 Å", "ang_off_its_site": 0.0, "host_atoms_that_moved_over_0.3_bonds": 0, "Lowdin_charge_e": 1.5, "moment_added_to_the_cell_muB": 0.0, "charge_correction_eV": 0.06, "atoms": ["Zn 0.00 0.00 0.00", "N 0.00 0.00 2.02", "N 0.00 1.91 -0.67", "N 1.65 -0.95 -0.67", "N -1.65 -0.95 -0.67", "Ga 0.00 1.82 2.59", "Ga 1.58 -0.91 2.59", "Ga -1.58 -0.91 2.59", "Ga 0.00 1.84 -2.58", "Ga 1.59 -0.92 -2.58", "Ga -1.59 -0.92 -2.58", "Ga 1.58 2.75 -0.01", "Ga -1.58 2.75 -0.01", "Ga 3.17 -0.01 -0.01", "Ga -3.17 -0.01 -0.01", "Ga 1.59 -2.74 -0.01", "Ga -1.59 -2.74 -0.01", "N 0.00 0.00 -3.24"]}}, "run_times": ["r²SCAN relaxation of the host alone in the dipole's cell, with a search for lower electronic states, in our DFT code (680 atoms): 716 s on 32 vCPUs (AMD EPYC).", "a search of a defect's sites and shapes, with the learned potential PET-MAD, 2 runs (672 to 680 atoms): 201 to 270 s each on 16 vCPUs (AMD EPYC, Intel Xeon).", "r²SCAN relaxation of the defect in the dipole's cell, with a search for lower electronic states, in our DFT code, 22 runs (680 atoms): 38 to 621 s each on one H100.", "relaxations with a learned potential, and not DFT, 8 runs (672 to 680 atoms): 5 to 16 s each on one shared H100.", "HSE06 single point of the defect in the dipole's cell, with a search for lower electronic states, in our DFT code, 3 runs (680 atoms): 86 to 92 s each on one H100.", "HSE06 single point of the host alone in the dipole's cell, with a search for lower electronic states, in our DFT code (680 atoms): 82 s on one H200.", "r²SCAN relaxation of carriers that the clean core traps, in the dipole's cell, with a search for lower electronic states, in our DFT code, 8 runs (680 atoms): 849 to 7,930 s each on 32 vCPUs (AMD EPYC, Intel Xeon).", "HSE06 single point of carriers that the clean core traps, in the dipole's cell, with a search for lower electronic states, in our DFT code (680 atoms): 81 s on one H200.", "HSE06 single point of carriers that the clean core traps, in the dipole's cell, with a search for lower electronic states, in our DFT code, which lacked memory, which ended unfinished, 2 runs: 1,115 to 1,373 s each on 60 vCPUs (Intel Xeon).", "HSE06 single point of carriers that the clean core traps, in the dipole's cell, with a search for lower electronic states, in our DFT code (680 atoms): 106 s on one H100.", "HSE06 single point of carriers that the clean core traps, in the dipole's cell, with a search for lower electronic states, in our DFT code (680 atoms): 3,462 s on 32 vCPUs (Intel Xeon).", "dielectric-dependent r²SCAN hybrid single point of the defect in the dipole's cell, with a search for lower electronic states, in our DFT code (680 atoms): 112 s on one H100.", "dielectric-dependent r²SCAN hybrid single point of the host alone in the dipole's cell, with a search for lower electronic states, in our DFT code (680 atoms): 101 s on one H200.", "r²SCAN relaxation of the host alone in the perfect supercell, with a search for lower electronic states, in our DFT code (672 atoms): 531 s on 32 vCPUs (AMD EPYC).", "r²SCAN relaxation of the defect in the perfect supercell, with a search for lower electronic states, in our DFT code, 8 runs (672 atoms): 36 to 257 s each on one H100.", "HSE06 single point of the defect in the perfect supercell, with a search for lower electronic states, in our DFT code, 3 runs (672 atoms): 81 to 124 s each on one H100.", "HSE06 single point of the host alone in the perfect supercell, with a search for lower electronic states, in our DFT code (672 atoms): 81 s on one H100.", "dielectric-dependent r²SCAN hybrid single point of the defect in the perfect supercell, with a search for lower electronic states, in our DFT code (672 atoms): 106 s on one H100.", "dielectric-dependent r²SCAN hybrid single point of the host alone in the perfect supercell, with a search for lower electronic states, in our DFT code (672 atoms): 99 s on one H200."]}